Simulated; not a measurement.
{"formula": "Sr2(OH)2IBr", "space_group": "Cm", "property": "band gap", "method": {"name": "HSE06, without phonons or spin–orbit coupling, but for the values that name the coupling", "program": "dft", "known_error": "In our tests on crystals other than halides to which it gave 4 to 6 eV, HSE06 missed 14 measured band gaps by 0.4 eV on average, nearly always too narrow, and 28 edges of absorption by as much, either way."}, "notes": ["The change that spin–orbit coupling makes to the gap is from HSE06 made self-consistent with it."], "values": {"band_gap_eV": 5.11, "gap_type": "direct", "valence_top_at": "Γ", "conduction_bottom_at": "Γ", "least_direct_gap_eV": 5.11, "band_gap_with_spin_orbit_eV": 4.94, "least_direct_gap_with_spin_orbit_eV": 4.94}, "structure": {"cell": {"a": 11.812, "b": 4.355, "c": 7.389, "beta": 107.99}, "sites": [["Sr", "2a", 0, 0, 0], ["Sr", "2a", 0.4073, 0, 0.5523], ["O", "2a", 0.5444, 0, 0.8788], ["O", "2a", 0.8588, 0, 0.6688], ["H", "2a", 0.6285, 0, 0.8941], ["H", "2a", 0.7747, 0, 0.654], ["I", "2a", 0.2994, 0, 0.0768], ["Br", "2a", 0.0927, 0, 0.4574]], "relaxed_in": "r²SCAN", "starting_structure": "a calculated one from the Open Quantum Materials Database"}, "ground_state": {"method": "r²SCAN", "program": "dft", "energy_above_hull_meV_per_atom": 10, "band_gap_eV": 4.62, "band_gap_with_spin_orbit_eV": 4.47, "magnetic_order": "none"}, "run_times": {"this_property": ["HSE06 single point with band energies, 2 runs (8 atoms): 11 s (36 k-points, bands at 3 k-points) and 16 s (30 k-points, bands at 1 k-point) on 16 vCPUs (Intel Xeon).", "HSE06+SOC single point with band energies (8 atoms, 30 k-points, bands at 1 k-point): 56 s on 16 vCPUs (Intel Xeon).", "Together these used 22 vCPU-minutes."]}}